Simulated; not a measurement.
{"material": "amorphous Zn₃₃In₂₉Ga₂₈Si₁₀ oxide", "family": "amorphous oxide semiconductors", "design": {"base": "Zn", "second": "In", "second_percent": 29, "third": "Ga", "third_percent": 28, "fourth": "Si", "fourth_percent": 10}, "nominal_atomic_percent": {"Ga": 11.74, "In": 12.16, "O": 58.07, "Si": 4.19, "Zn": 13.84}, "method": "The learned potential PET-MAD-S 1.6 cooled 6 melts of about 100 atoms (starting temperature 3000 to 3800 K) at 67 to 83 K/ps, with its pressure corrected to DFT's, to 45% of their starting temperature, and then to 300 K in a few ps. r²SCAN+rVV10 then relaxed each glass's atoms and volume at 0 K. Springs kept the hot anions from pairing. So fast a quench leaves more disorder than a real glass has, and the composition may really crystallise or unmix. VASP then calculated the cells in r²SCAN+rVV10 at one k-point, without spin. A cell counts as relaxed if no force is over 0.15 eV/Å. A learned potential proposes how the ions follow a strain or a field, and directions in which it slides are pinned. That can leave one cell's modulus a fifth too high. The moduli are Voigt's averages, an upper bound. Neighbours are counted within 1.32 times the cation's usual distance to its three nearest anions, and their means are over the cations. The mean bond length averages each kind of bond's median. The formation energy is from the elements' crystals and molecules, whose runs had their own cutoff and k-meshes, with no correction. The electrons' responses are plain r²SCAN's. ε∞ is from our DFT code, by perturbation theory on a 3×3×3 mesh, with the cells as VASP had relaxed them. The ions' part of κ is VASP's, with Born charges from a finite field at one k-point. The spectrum is VASP's, of independent electrons on a 3×3×3 mesh, with the empty bands raised by HSE06's shift. Tauc's line is fitted where α is 30,000 to 200,000 per cm, and no gap is given where it ends well below the cells' lowest transitions. The index is at 633 nm, from our DFT code's ε∞, with that spectrum's dispersion.", "check_against_measurements": {"summary": "Against measurements on dense films and bulk glasses of oxides and oxynitrides, this method's mean error, and its root-mean-square error in a change, were: density 1% low and 5% (45 cases); Young's modulus 18% low and 21% (29 cases); index 1% high and 3% (34 cases); dielectric constant κ 3% low and 37% (76 cases); Tauc gap 13% low and 23% (31 cases, and 1 with no value). Over amorphous materials of all sorts, they were 1% high and 2% for 50 bond lengths, and 1% high and 13% for 53 coordination numbers. No formation energy or thermal conductivity was compared. Those cases had ε∞ from VASP's finite field at one k-point, so the index and κ with our DFT code's ε∞ haven't been compared with measurements.", "properties": {"density": {"bar": "met", "least_change_taken_as_resolved": "12%"}, "Young's modulus": {"bar": "missed, with an error in a change of 21% (23% among films), against a bar of 11% and 64% for predicting no change", "least_change_taken_as_resolved": "26%"}, "refractive index": {"bar": "missed, with an error in a change of 4.1% among films, against a bar of 3.5% and 19% for predicting no change", "least_change_taken_as_resolved": "7%"}, "dielectric constant κ": {"bar": "missed, with an error in a change of 37% (45% among films), against a bar of 15% and 90% for predicting no change", "least_change_taken_as_resolved": "57%"}, "mean bond length": {"bar": "missed, with an error in a change of 2.7% among films, against a bar of 2% and 22% for predicting no change", "least_change_taken_as_resolved": "4%"}, "mean coordination number": {"bar": "missed, with an error in a change of 13% (15% among films), against a bar of 10% and 69% for predicting no change", "least_change_taken_as_resolved": "17%"}}}, "density_g_per_cm3": {"mean": 5.614, "standard_error": 0.036, "cells": 6}, "youngs_modulus_gpa": {"mean": 100.72, "standard_error": 4.529, "cells": 6}, "refractive_index": {"mean": 2.001, "standard_error": 0.01, "cells": 4}, "static_dielectric_constant": {"mean": 13.285, "standard_error": 0.309, "cells": 4}, "mean_coordination": {"mean": 4.708, "standard_error": 0.048, "cells": 6}, "mean_bond_length_angstrom": {"mean": 1.992, "standard_error": 0.004, "cells": 6}, "formation_energy_ev_per_atom": {"mean": -1.93, "standard_error": 0.003, "cells": 6}, "reuss_lower_bound_on_youngs_modulus_gpa": 89.964, "neighbours": {"Ga": {"O": {"number": 4.408, "median_distance_angstrom": 1.881}}, "In": {"O": {"number": 5.589, "median_distance_angstrom": 2.155}}, "O": {"Ga": {"number": 0.894, "median_distance_angstrom": 1.881}, "In": {"number": 1.166, "median_distance_angstrom": 2.155}, "Si": {"number": 0.286, "median_distance_angstrom": 1.635}, "Zn": {"number": 1.057, "median_distance_angstrom": 2.002}}, "Si": {"O": {"number": 4.0, "median_distance_angstrom": 1.635}}, "Zn": {"O": {"number": 4.405, "median_distance_angstrom": 2.002}}}, "notes_on_the_results": {"remarks": ["HSE06's highest filled and lowest empty levels at Γ, which may be a defect's, lie 2.97, 2.77, 2.70, 2.90 eV apart in the cells. It puts the six levels on each side of the gap 1.23 eV further apart, on average, than r²SCAN does.", "No Tauc gap is given, since the fitted line ends below the cells' lowest transitions.", "The cells' own indices are 1.995, 2.002, 2.027, 1.981, and those cells' mean density is 5.623 g/cm³."]}, "run_times": ["r²SCAN response to a field in our DFT code, 4 runs (100 to 103 atoms): 26 to 30 s each on one H100."]}